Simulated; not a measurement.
{"formula": "GaZrSbO6", "space_group": "P4_2nm", "property": "second-order optical susceptibility", "method": {"name": "r²SCAN perturbation theory to third order, for the electrons at low frequency with the ions held", "program": "The DFT code, with our own scripts for the figures over directions", "known_error": "In our tests on 17 crystals with gaps over 1.5 eV in r²SCAN, a main entry was typically 15% from the one measured with infrared light and at worst 3 times it, in NaNO₂, and small entries were far rougher."}, "notes": ["The response has local fields but no excitons, and keeps r²SCAN's own gap, which is about 3.3 eV on its k-mesh, though a mesh can miss the band edges.", "d is half of χ⁽²⁾, in Voigt's notation with x, y and z along a, b and c. Symmetry, and Kleinman's at low frequency, gives the entries that aren't listed, and all change sign in the inverted crystal.", "A powder's d is Kurtz and Perry's root mean square over orientations, which ignores phase matching. The largest d is a size, without its sign.", "Miller's ratio is the powder's d over the cube of the mean linear susceptibility.", "The values leave out spin–orbit coupling.", "The remaining notes are on the crystal's structure and ground state.", "The gap in r²SCAN is typically 20 to 30% too narrow, by our tests."], "values": {"powder_d_pm_per_V": 0.58, "largest_d_with_pump_and_harmonic_polarised_alike_pm_per_V": 1.39, "light_polarised_for_that_d": "along c", "d_pm_per_V": {"d33": 1.39, "d31": -0.31}, "refractive_indices_for_light_polarised": {"across c": 2.025, "along c": 2.143}, "miller_ratio_pm_per_V": 0.017}, "structure": {"cell": {"a": 4.706, "c": 9.338}, "sites": [["Ga", "2a", 0, 0, 0], ["Zr", "2a", 0, 0, 0.3316], ["Sb", "2a", 0, 0, 0.6668], ["O", "4c", 0.1866, 0.1866, 0.8327], ["O", "4c", 0.1992, 0.1992, 0.5075], ["O", "4c", 0.2007, 0.2007, 0.161]], "relaxed_in": "r²SCAN", "starting_structure": "a calculated one from the Alexandria database"}, "ground_state": {"method": "r²SCAN", "program": "dft", "energy_above_hull_meV_per_atom": 49, "magnetic_order": "none"}, "run_times": {"this_property": ["r²SCAN DFPT Raman tensors and χ⁽²⁾ with their ground state (18 atoms, 32 k-points, 75-point k-mesh for the density and further k-points of its own for the field's response): 55 s on 16 vCPUs (AMD EPYC)."]}}